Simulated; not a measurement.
{"what": "Modifying a surface, as before an etch: added I, on bare NbN(100)", "coverage": "1 I atom in the cell, which is 1.3 per nm², or 1/8 for each (1×1) cell of the unreconstructed face", "series": "The coverage changes, through 1, 2, 4, 6 and 8 in the cell.", "method": "Plane-wave PAW DFT in our DFT code, with a smooth cutoff centred on 570 eV, a shifted 4×4 mesh, a dipole correction, and Gaussian smearing of 0.2 eV, extrapolated to zero. Slabs and gases were relaxed in r²SCAN+rVV10. RPBE and rev-vdW-DF2 are single points on the r²SCAN+rVV10 structures and lattice, and of those only rev-vdW-DF2 has dispersion. The cell keeps the untreated lattice, so a modified layer can be strained. Energies have no zero-point, thermal or spin–orbit terms, and none is a barrier. Each slab's energy had a search for lower electronic states, spin-polarised ones included. Each gas is the lowest of a few shapes, in each functional's own lowest spin, which needn't be the measured ground state.", "starting_surface": "Nb₃₂N₃₂, over 77.5 Å². The slab was cut from the bulk crystal, with 4 atomic layers. The lowest 2 are held at the bulk's places.", "search": "Basin hopping with short anneals, on the learned potentials PET-MAD-XS and PET-MAD-S (1.6), which have no spin, tried 6,220 structures, with the added atoms on the surface, in its bonds and beneath it. The lowest structures with other added elements were also tried here, first on a learned potential. The surface's own atoms could move, but none was added or lost. A structure didn't count if a molecule had come off, if two like added atoms had bonded, if one lay among the held atoms, or if it stood over 6 Å above the starting top. DFT calculated 1 of them and relaxed 1, with PET-MAD-S choosing the optimiser's steps. DFT ranked them without spin, apart from the few that had a search for lower states. The lowest in this cell needn't be the real surface's form, nor one that it can reach.", "known_errors": "This surface's values haven't been checked against measurements. On elemental metals, r²SCAN+rVV10 overbound 14 measured adatoms by a mean 12% of their bonds (0.41 eV), and RPBE erred by 5%. Against nine measured enthalpies of reactions among main-group gases, the bare electronic energies were off by a mean 2% (0.16 eV) in r²SCAN+rVV10, 8% in RPBE, 5% in rev-vdW-DF2 and 2% in HSE06. Against four of tungsten's fluorides, which also lack spin–orbit coupling, r²SCAN+rVV10 overbound by a mean 7% (0.9 eV). Removal energies haven't been checked against measurements, and aren't etch rates. They can jump by several eV between coverages, with how well the hole heals. Of about 1,600 whose remaining atoms another calculation also reached, a fifth were over 10% lower with the rest in its lowest known form. RPBE's removal energies can be far below the others'. In one test each on Si, TiN and HfO₂, relaxing the slabs in RPBE at its own volume raised them by 1, 5 and 19% (up to 0.65 eV), which closed under a fifth of that difference. A second search, twice as hard and from another seed, ended over 0.05 eV a cell above or below the first in 3 of 78 plain overlayers, and in 33 of 76 rebuilt layers. Those 33 differed by a median 3% of the mean reaction energy (0.04 eV), and four by over 10%. On the same structures and one k-point, VASP differed from our DFT code by a mean 0.7% in both 173 reaction energies (0.01 eV) and 100 removal energies (0.03 eV).", "lowest_structure_in_r²SCAN+rVV10": "The added atoms lie on the surface, and break none of its back bonds.", "reaction_energies_eV (negative is downhill)": [{"reaction": "1/2 I₂(g) → I(surface)", "mean_from_the_starting_surface": {"r²SCAN+rVV10": -2.11, "RPBE": -1.44, "rev-vdW-DF2": -1.83}, "methods_on_its_sign": "they agree"}, {"reaction": "I(g) → I(surface)", "mean_from_the_starting_surface": {"r²SCAN+rVV10": -3.16, "RPBE": -2.44, "rev-vdW-DF2": -2.95}, "methods_on_its_sign": "they agree"}, {"reaction": "HI(g) → I(surface) + 1/2 H₂(g)", "mean_from_the_starting_surface": {"r²SCAN+rVV10": -2.06, "RPBE": -1.41, "rev-vdW-DF2": -1.82}, "methods_on_its_sign": "they agree"}], "taking_off_an_atom": {"about": "The energy to take one atom of the surface into the gas, alone or with ligands from within 5 Å. PET-MAD-S ranked up to 12 unlike atoms that have enough within that reach, mostly with only their own and the nearest others, and DFT relaxed what the easiest of those left behind. That had no further search, so each value is an upper bound on its reaction's energy in this cell. A lone atom was taken from a modified site. Bonds and moves are net changes, since a like atom can drop into the hole. Only these products were tried.", "from_this_surface": [{"leaves_as": "NbI(g)", "its_unpaired_electrons_in_r²SCAN+rVV10": 4, "energy_eV": {"r²SCAN+rVV10": 8.34, "RPBE": 7.06, "rev-vdW-DF2": 8.81}, "methods_on_the_sign": "they agree", "bonds_cut": {"Nb–N": 5}, "its_ligands": "It had 1 of its 1 ligand already.", "atoms_tried": 3, "largest_move_of_the_rest_Å": 0.21}], "from_the_starting_surface": [{"leaves_as": "Nb(g)", "its_unpaired_electrons_in_r²SCAN+rVV10": 5, "energy_eV": {"r²SCAN+rVV10": 8.64, "RPBE": 7.92, "rev-vdW-DF2": 9.38}, "methods_on_the_sign": "they agree", "bonds_cut": {"Nb–N": 5}, "atoms_tried": 1, "largest_move_of_the_rest_Å": 0.2}]}, "the_modified_layer": {"about": "All in r²SCAN+rVV10, as means over each group. For the surface's own atoms, two numbers are the values before and after the modification. Bonds are judged by distance. A back bond joins two of the starting surface's atoms, other than H and terminal groups, and counts as broken once it's 25% longer or another atom has gone into it. ICOHP (more negative for a stronger covalent bond, and not a bond energy) and the bond order ICOBI come from our DFT code's own, still provisional projection, and compare only between bonds of the same elements. Bader's charges are left out where their basins are in doubt. Löwdin's depend on the projection, and show only trends.", "added_atoms": [{"atoms": "1 I, bonded to 1 Nb", "height_over_those_Å": 2.84, "Bader_charge_e": -0.61, "Löwdin_charge_e": -0.41, "I–Nb": {"length_Å": 2.842, "ICOHP_eV": -3.0, "ICOBI": 0.61}}], "lowest_and_highest_added_atom_over_the_starting_top_Å": [2.67, 2.67], "mean_distance_to_the_nearest_like_added_atom_Å": {"I": 8.81}, "the_surface's_atoms": [{"atoms": "1 Nb, bonded to 1 I of the added atoms", "rise_Å": 0.13, "Bader_charge_e": [1.81, 1.89], "change_of_Löwdin_charge_e": -0.02, "back_bonds_an_atom": {"before": 5.0, "kept": 5.0}, "kept_back_bonds": {"to": "N", "length_Å": [2.19, 2.222], "ICOHP_eV": [-3.76, -3.42], "ICOBI": [0.57, 0.501]}}], "broken_back_bonds_in_the_cell": 0}, "levels_eV": {"work_function_before_and_after": {"r²SCAN+rVV10": [3.18, 4.59], "RPBE": [3.0, 4.4], "rev-vdW-DF2": [3.56, 4.8]}, "its_change": {"r²SCAN+rVV10": 1.41, "RPBE": 1.4, "rev-vdW-DF2": 1.25}}, "other_structures": {"others_that_r²SCAN+rVV10_relaxed_to_within_0.01_to_0.2_eV_a_cell": 0}, "structure": {"about": "Relaxed in r²SCAN+rVV10, in Cartesian Å, and without its 32 deepest atoms.", "cell": [[8.805, 0.0, 0.0], [0.0, 8.805, 0.0], [0.0, 0.0, 26.0]], "added": ["I 6.62 2.19 11.43"], "others": ["N 0.01 6.59 8.76", "N 2.19 0.01 8.75", "N 2.19 4.41 8.75", "N 4.41 6.60 8.74", "N 6.58 4.44 8.72", "N 0.03 2.18 8.69", "N 4.39 2.19 8.67", "N 6.60 8.79 8.65", "Nb 6.65 2.27 8.59", "Nb 8.79 4.39 8.47", "Nb 2.22 6.63 8.46", "Nb 4.36 4.38 8.46", "Nb 6.64 6.58 8.46", "Nb 8.79 8.76 8.46", "Nb 4.37 8.78 8.46", "Nb 2.20 2.22 8.46", "Nb 8.69 6.73 6.49", "Nb 2.33 4.29 6.48", "Nb 6.72 4.27 6.48", "Nb 4.29 6.73 6.48", "Nb 2.33 8.69 6.47", "Nb 8.68 2.32 6.47", "Nb 4.31 2.33 6.47", "Nb 6.74 8.71 6.46", "N 0.12 4.53 6.41", "N 6.49 6.50 6.40", "N 2.08 6.49 6.40", "N 2.10 2.09 6.40", "N 4.53 4.53 6.40", "N 4.53 0.12 6.40", "N 0.13 0.13 6.39", "N 6.49 2.09 6.39"]}, "run_times": ["r²SCAN+rVV10 relaxation of the starting surface in our DFT code, with other functionals' single points (64 atoms): 2,398 s on 16 vCPUs (Intel Xeon).", "r²SCAN+rVV10 relaxations of a gas in our DFT code, with other functionals' single points, 6 runs (1 to 2 atoms): 29 to 4,399 s each on 8 vCPUs (AMD EPYC, AMD EPYC 9755).", "relaxations with the treatment undone, on the learned potential PET-MAD-S (1.6): 26 s on 32 vCPUs (Intel Xeon 6975P-C).", "r²SCAN+rVV10 relaxations of the surfaces that products leave behind, in our DFT code, with other functionals' single points, 2 runs (63 atoms): 1,049 to 1,122 s each on 32 vCPUs (Intel Xeon 6975P-C).", "basin hopping on the learned potentials PET-MAD-XS and PET-MAD-S (1.6), 2 runs (65 atoms): 514 to 612 s each on 16 vCPUs (AMD EPYC).", "r²SCAN+rVV10 relaxations of a coverage's candidates in our DFT code, with other functionals' single points (65 atoms): 1,135 s on 32 vCPUs (Intel Xeon 6975P-C).", "relaxations with a learned potential, and not DFT (65 atoms): 1 s on one shared H100.", "a look for atoms to remove, on the learned potential PET-MAD-S (1.6): 15 s on 32 vCPUs (AMD EPYC 9755)."]}